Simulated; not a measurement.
{"formula": "LaY2Ag", "space_group": "P4/mmm", "property": "optical response and colour of a metal", "method": {"name": "r²SCAN", "program": "dft", "known_error": "In our tests on 21 metals, its reflectance near 633 nm missed the measured one by 4 percentage points in the median, but by 19 to 28 in copper, TiN and AuAl₂, and in an earlier test by 38 in VN."}, "notes": ["The spectrum is that of independent particles, without local fields or spin–orbit coupling. The free electrons' damping isn't calculated, but taken as 0.1 eV. The transitions between bands are smeared by 0.1 eV, and their lifetimes, which would smooth peaks and dips, are left out.", "A reflectance is a flat surface's at normal incidence, and the colour is that of its mirror reflection in daylight. They and ε are means over polarisations. The film is free-standing and has that mean ε, and the sunlight is AM1.5G. The sphere is far smaller than the wavelength, and a value for a range is a mean over photon energy.", "r²SCAN puts the filled d bands of Ag too high, so any transitions from them begin too low, in a true metal by some tenths of an eV. These are the figures of the magnetic order that is given, and can change much with that order. The plasma energy and colour can be far off if the moments are false. r²SCAN misplaces the f levels of La, so the transitions from or to them are unreliable.", "The lowest plasmon is taken as the first energy at which ε₁ rises through zero with an ε₂ under 2, or under 5 if that zero is sharp. The strongest peak of energy loss can lie far higher. Over 8 eV ε₁ often grazes zero, so the plasmon can be many eV wide, and another zero could have counted. Its energy hasn't been tested against measurement."], "caution": "The crystal's structure or ground state is in some doubt; see the notes after the results.", "structure": {"cell": {"a": 3.695, "c": 8.669}, "sites": [["La", "1a", 0, 0, 0], ["Y", "2h", 0.5, 0.5, 0.2979], ["Ag", "1b", 0, 0, 0.5]], "relaxed_in": "r²SCAN", "starting_structure": "a calculated one from the Alexandria database"}, "values": {"unscreened_plasma_energy_of_free_electrons_eV": 3.27, "least_unscreened_plasma_energy_over_polarisations_eV": 2.5, "polarisation_of_plasmon_and_onset": "across c", "lowest_plasmon_eV": 11.13, "interband_onset_eV": null, "reflectance_percent": {"450 nm": 57, "550 nm": 55, "633 nm": 59, "650 nm": 59}, "permittivity_at_633_nm": {"ε1": -5.6, "ε2": 17}, "interband_ε2": {"0.5 eV": 64, "0.75 eV": 47, "1 eV": 32, "1.25 eV": 32, "1.5 eV": 26, "2 eV": 17, "3 eV": 9.1, "5 eV": 4.4}, "plasmonic_quality_−ε1/ε2_at_633_nm": 0.32, "colour_CIELAB": {"L*": 80, "a*": 2, "b*": 0, "C*": 2}, "sunlight_absorbed_by_an_opaque_piece_percent": 39, "daylight_through_a_10_nm_film_percent": 28, "width_of_hyperbolic_range_eV": 0.0, "absorption_of_a_small_sphere_in_water_um2_per_um3": {"400 to 700 nm": 21, "700 to 1350 nm": 5.1}, "mean_interband_ε2_from_800_to_2500_nm": 38}, "ground_state": {"method": "r²SCAN", "program": "dft", "energy_above_hull_meV_per_atom": 34, "magnetic_order": "antiferromagnetic"}, "notes_on_the_results": {"notes": ["The free electrons' plasma energy is 3.27 eV (3.6 across c and 2.5 along c). The plasmon is given for light polarised across c, where the crystal conducts best. With the transitions between bands, the lowest plasmon lies at 11.13 eV, where that polarisation's ε₁ rises through zero and ε₂, with the free electrons' part, is 0.64.", "Up to 8 eV, the mean ε₂ of the transitions between bands has local peaks of 6.5 at 4.1 eV and 3.9 at 6.7 eV. For light polarised across c, the ε₂ of the transitions between bands is already over 1 at 0.3 eV, the lowest energy that is looked at, so no onset is given. A clear window, in which it stays under 1 just above the plasmon, is looked for only where the plasmon lies under 5 eV.", "At 633 nm, depending on the polarisation, it reflects 58% across c and 60% along c, a contrast of 2 points.", "Between 0.5 and 5 eV, a small sphere of it in water absorbs with its most prominent peak at 3.60 eV, where its cross-section for each volume is 75 μm² per μm³ and ε is −2.5 + 4.7i for the polarisation that absorbs most. By 5 eV that cross-section has risen further, to 102. The sphere's plasmon needs ε₁ near −3.5 and a small ε₂.", "From 0.92 eV to 1.73 eV, ε₁ is negative for one polarisation and positive for another, and that is the widest of several such stretches. But to count as hyperbolic it has to be larger in size than ε₂ in both, and no such range is 0.05 eV wide. Within that stretch it comes nearest at 1.24 eV, where ε is −7.2 + 35i across c and 4.1 + 30i along c.", "The remaining notes are on the crystal's structure and ground state.", "DFT often gives a metal weak moments that the real one lacks, so this one's may not be real."]}, "run_times": {"this_property": ["r²SCAN single point with independent-particle optics (4 atoms, 2,048 k-points, 1,024-point k-mesh for the optics, 83 bands, k·p interpolation between the k-points, spin-polarised): 2.6 min on 4 vCPUs (AMD EPYC)."]}}